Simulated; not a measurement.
{"formula": "K2CeSc2S6", "space_group": "C2/m", "property": "refractive index and optical absorption", "method": {"name": "r²SCAN+rVV10 by independent particles, moved to HSE06's gap, without excitons, local fields, phonons or spin–orbit coupling", "program": "dft", "known_error": "In our tests on 54 crystals with direct gaps over 1.2 eV, it missed the refractive index measured below the gap by 3% on average, while Abbe numbers were about a quarter too high, and absorption near the edge was often only half the measured."}, "notes": ["r²SCAN+rVV10 misplaces the f levels of Ce, so the transitions from or to them are unreliable.", "The onsets share the error of HSE06's gap. In our three tests on gaps that end in an empty f level, HSE06 without spin–orbit coupling lay 0 to 1.1 eV above the measured optical gap.", "The remaining notes are on the crystal's structure and ground state.", "r²SCAN leaves the 4f electron of trivalent Ce at the Fermi level, which can make an insulator a metal. A partly filled 4f shell has several states in r²SCAN, and a calculation can end in one that is up to 0.1 eV per atom above the lowest.", "The gap in r²SCAN+rVV10 is typically 20 to 30% too narrow, by our tests."], "caution": "Some of these results are doubtful; see the notes after them.", "structure": {"cell": {"a": 6.645, "b": 11.596, "c": 7.7, "beta": 106.63}, "sites": [["K", "4g", 0, 0.1652, 0], ["Ce", "2c", 0, 0, 0.5], ["Sc", "4h", 0, 0.3333, 0.5], ["S", "4i", 0.2818, 0, 0.3061], ["S", "8j", 0.2356, 0.1733, 0.693]], "relaxed_in": "r²SCAN+rVV10", "starting_structure": "a calculated one from the Alexandria database"}, "values": {"refractive_index_at_long_wavelengths": 2.26, "electronic_permittivity": 5.1, "refractive_index_at_589_nm": 2.42, "refractive_index_at_589_nm_by_polarisation": {"perpendicular to the ab plane": 2.19, "along a": 2.53, "along b": 2.53}, "birefringence_at_long_wavelengths": 0.241, "birefringence_at_589_nm": 0.345, "abbe_number": null, "onset_of_direct_absorption_at_1_per_μm_eV": 2.82, "onset_above_band_gap_eV": 0.38, "onset_of_direct_absorption_at_10_per_μm_eV": 3.04, "direct_absorption_at_589_nm_per_μm": 0, "efficiency_of_an_ideal_solar_cell_0.5_μm_thick_by_direct_absorption_percent": 6.6}, "ground_state": {"method": "r²SCAN+rVV10", "program": "dft", "energy_above_hull_meV_per_atom": 33, "magnetic_order": "none"}, "notes_on_the_results": {"notes": ["Every transition is moved up by 1.17 eV, which makes the least direct gap 2.58 eV, as in HSE06. The band gap in HSE06 is 2.44 eV, and without phonons nothing is absorbed between the two.", "The transition across r²SCAN+rVV10's least direct gap, at Γ, is forbidden or nearly so: its Kane energy 2|p|²/m is under 0.01 eV. The first transition at that point whose mean Kane energy is 1 eV or more lies 1.91 eV higher.", "Some polarisation reaches 1 per μm at 2.79 eV, and at 3.03 eV all of them do, a spread of 0.25 eV. The first polarisation lies at 4° from a and the last perpendicular to the ab plane, 88° apart.", "Up to 10 eV, the mean ε₂, smoothed by 0.1 eV, has peaks of 3.4 at 3.3 eV, 7.6 at 4.6 eV, 7.6 at 6.7 eV and 5.3 at 9.0 eV.", "The mean index rises by 0.1825 from 656 to 486 nm, for an Abbe number of 7.8, which doesn't count, since the crystal absorbs at or near those wavelengths.", "Sunlight (AM1.5G) offers 7.0 mA/cm² above the band gap of 2.44 eV, of which a film 500 nm thick on a mirror, with no reflection at its front, absorbs 3.4 by direct transitions. With only the radiative loss of a perfect absorber with that gap, a film's efficiency would be 6.6%.", "Spin–orbit coupling, which is left out, narrows the band gap by 0.07 eV, and may move the onsets by as much.", "The remaining notes are on the crystal's structure and ground state.", "Its Ce comes out tetravalent, with no moment, which is doubtful in a compound without N, O, F or Cl: in our tests Ce was trivalent in all 30 such compounds that had a gap and a measured structure, though most of their formulas ask for that. So the real crystal, if it exists, may have moments on Ce, and then a narrower gap or none, whatever the method's usual error."]}, "run_times": {"this_property": ["HSE06 single point (11 atoms, 4×4×4 k-mesh): 60 s on 16 vCPUs (AMD EPYC).", "r²SCAN+rVV10 single point with independent-particle optics (11 atoms, 80 k-points, 118 bands, k·p interpolation between the k-points): 79 s on 4 vCPUs (Intel Xeon).", "r²SCAN+rVV10 single point with independent-particle optics (11 atoms, 80 k-points, 1 k-point for the optics, 40 empty bands): 45 s on 4 vCPUs (Intel Xeon).", "Together these used 24 vCPU-minutes."]}}